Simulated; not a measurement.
{"formula": "ScZrCu", "space_group": "I4mm", "property": "magnetic ground state among collinear orders", "method": {"name": "r²SCAN", "program": "dft", "known_error": "On metals with no moment on V to Ni or in an f shell in our tests, it told rightly whether a magnet has a net moment or is an antiferromagnet in 4 of 7, gave moments to 7 of 18 that have no magnetic order, and made weak magnets' moments several times too large. Its competing phases and elements may have used any of our builds. Put on one zero, their energies agreed within 0.13 meV per atom in nine of ten, but about one magnetic run in fifty ended in another state."}, "notes": ["The moments are spins alone, and a site's is that within a sphere whose radius is about 0.4 of its atom's shortest bond."], "caution": "Some of these results are doubtful; see the notes after them.", "structure": {"cell": {"a": 3.182, "c": 11.454}, "sites": [["Sc", "2a", 0, 0, 0], ["Zr", "2a", 0, 0, 0.2997], ["Cu", "2a", 0, 0, 0.647]], "relaxed_in": "r²SCAN", "starting_structure": "a calculated one from the Open Quantum Materials Database"}, "values": {"magnetic_order": "ferromagnetic", "kind_of_order_is_decided_in_this_method": true, "net_moment_μB_per_formula_unit": 0.6, "magnetisation_T": 0.12, "site_moments_μB": {"Sc": 0.14, "Zr": 0.19}, "spin_polarisation_at_fermi_level_percent": -35, "list_of_orders": [{"order": "parallel spins", "energy_meV_per_magnetic_atom": 0}, {"order": "no moments", "energy_meV_per_magnetic_atom": 8.6}]}, "ground_state": {"method": "r²SCAN", "program": "dft", "energy_above_hull_meV_per_atom": 84}, "notes_on_the_results": {"notes": ["By their coarse meshes of k-points, the list's energies can be several meV off.", "The polarisation is averaged over about 0.1 eV, and is negative since it favours the minority spin.", "DFT often gives a metal weak moments that the real one lacks, so this one's may not be real.", "This is the lowest state found from six collinear starts. The list's distances and energies, per Sc or Zr atom, are from rougher runs with fewer k-points, on the structure relaxed from parallel spins. With the two compared states relaxed and with the full k-points, the best other state lies 6.0 meV per Sc or Zr atom higher."]}}